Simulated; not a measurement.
{"formula": "Ca2BN2", "space_group": "I4/mmm", "property": "electric field gradients and quadrupole couplings", "method": {"name": "r²SCAN", "program": "dft", "known_error": "In our tests on 74 crystals, none a known magnet or with a U, 83 quadrupole couplings lay typically 10% from the measured ones, but small ones can be far off, and in four salts with nearly degenerate d orbitals Fe's Mössbauer splittings were mostly 1.6 to 3 times too large."}, "notes": ["The gradients are for atoms at rest. Vzz is the tensor's principal value of largest size. A coupling is the size of eQVzz/h, for the isotope's tabulated quadrupole moment Q (Stone, IAEA, INDC(NDS)-0833, 2021).", "The gradients are those of the magnetic state, whose order, uneven filling of the orbitals or slight distortion can give a site a gradient or an asymmetry that the structure's symmetry forbids. Where it makes a site's atoms differ, the largest is given. An NQR line leaves out the hyperfine field of that order, which would split it."], "caution": "Some of these results are doubtful; see the notes after them.", "values": {"sites": {"Ca": {"Vzz_1e21_V_per_m2": 5.62, "asymmetry": 0.0, "isotope": "43Ca", "quadrupole_coupling_size_MHz": 5.55, "highest_NQR_line_MHz": 1.19}, "B": {"Vzz_1e21_V_per_m2": -3.71, "asymmetry": 0.0, "Vzz_axis": "along c (towards a neighbouring N)", "isotope": "11B", "quadrupole_coupling_size_MHz": 3.64, "highest_NQR_line_MHz": 1.82}, "N": {"Vzz_1e21_V_per_m2": -0.43, "asymmetry": 0.0, "isotope": "14N", "quadrupole_coupling_size_MHz": 0.211, "highest_NQR_line_MHz": 0.159}}}, "structure": {"cell": {"a": 4.663, "c": 8.352}, "sites": [["Ca", "4d", 0, 0.5, 0.25], ["B", "2a", 0, 0, 0], ["N", "4e", 0, 0, 0.1617]], "relaxed_in": "r²SCAN", "starting_structure": "a calculated one from the Alexandria database"}, "ground_state": {"method": "r²SCAN", "program": "dft", "energy_above_hull_meV_per_atom": 102, "magnetic_order": "ferromagnetic", "kind_of_order_is_decided_in_this_method": false}, "notes_on_the_results": {"notes": ["By Löwdin's projections, B's p orbital along the axis of Vzz holds 0.81 electrons, and the two across it 0.68 each on average. These counts move charge from anions to cations, so they compare only between sites with like neighbours, and to about 0.03 electron. In our tests an imbalance of under 0.2 electron followed the gradient poorly.", "At Ca and N, a coarser mesh of k-points may change the gradient by up to a quarter, or by 0.04 × 10²¹ V/m² where it is small.", "The remaining notes are on the crystal's structure and ground state.", "The magnetic order is undecided, since no order with opposed spins was tried. DFT often gives a metal weak moments that the real one lacks, so this one's may not be real."]}, "run_times": {"this_property": ["r²SCAN single point with electric field gradients (5 atoms, 4,500 k-points, spin-polarised): 35 s on 16 vCPUs (Intel Xeon).", "r²SCAN single point with electric field gradients (5 atoms, 2,025 k-points, spin-polarised): 45 s on 4 vCPUs (Intel Xeon).", "r²SCAN single point (5 atoms, 972 k-points, spin-polarised): 32 s on 4 vCPUs (Intel Xeon).", "Together these used 14 vCPU-minutes."]}}